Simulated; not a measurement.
{"step": "SiI2N(C(CH3)(NCH3))(CH3)* → SiIN(C(CH3)(NCH3))(CH3)* + I*", "face": "NiSi(010)", "about": "Part of a network of reactions for the thermal atomic layer deposition of NiSi on itself. The slab was cut from the crystal at rev-vdW-DF2's lattice (a = 5.156, b = 3.364, c = 5.600 Å), and is 6.7 Å thick, with its lowest 40% of atoms held and Ni and Si outermost. In rev-vdW-DF2 its surface energy is 16% above that of the lowest face that was tried, (111), at chemical potentials midway between those of the film's equilibria with its two neighbouring solids. In rev-vdW-DF2's tests of this slab with Cl, CO and an adatom, a finer k-mesh than the energies' moved an energy of adsorption by up to 0.01 eV (0.9%), a wider cell (where the site was the same) by 0.05 eV (3.9%), and more held layers by 0.03 eV (2.3%), where the percentages are of those energies' mean size. Large adsorbates in the wide cell also shift the top atoms sideways, by up to 0.5 Å, which those tests don't cover. ", "method": "Plane-wave PAW DFT in our DFT code. rev-vdW-DF2 made the structures and vibrations, from starts that learned potentials proposed, and r²SCAN+rVV10, optB88-vdW and RPBE are single points on those structures. optB88-vdW is close kin to rev-vdW-DF2, so their agreement shows little, and RPBE has no dispersion, so it binds large fragments too weakly. A star marks what is adsorbed. Each fragment is alone in its cell on a clean face, where a film that grows is crowded and rough. Energies are electronic, with no zero-point energy unless they say so. The slab is Ni40Si40, with its lowest 32 atoms held, in a cell of 1.16 nm² by 25 Å, with a dipole correction. Its k-mesh is 2×2 shifted for structures and 3×3 shifted for energies, which are extrapolated from a Gaussian smearing of 0.2 eV. Each energy had a search for lower electronic states. rev-vdW-DF2's also tested for a magnet, and the other methods have spin only where it found one. Wavenumbers are with the slab held still, so by the reduced mass the stretch of a bond to one of its atoms is too low, by up to about half where that atom is much the lighter. Reactants and products are each at their lowest found, and apart, from runs that aren't among those timed here. Atoms count as bonded within 1.22 times the sum of their covalent radii plus 0.1 Å, and hollows of different stacking aren't told apart.", "search": "The learned potential PET-MAD began 18 scans and 40 guesses with the bonds half made, and refined the lowest, which it also tried at 24 other places. Another learned potential climbed from 32 copies of the lowest tops. DFT tried 3 of the lowest paths, and a lower one may exist. Moves between sites and conformers are taken to be faster than the step. One calculator jumped between all these structures, which is the likely cause of any warning on its trajectory's energy.", "known_errors": ["Against 15 barriers of small molecules on Ru, Rh, Ir and NiAl, derived from measurements (three are those of functionals that match molecular beams, one of them RPBE), the mean absolute error was 0.41 eV (46% of the mean size) in rev-vdW-DF2, 0.50 (55%) in r²SCAN+rVV10, 0.35 (39%) in optB88-vdW and 0.16 (18%) in RPBE. On average rev-vdW-DF2 put the 7 from the gas 0.56 eV (77%) too low, the 5 splittings on the surface 0.29 eV (31%) too low and the 3 recombinations 0.28 eV (22%) too high. In rev-vdW-DF2, 29 differences between them of over 0.2 eV (0.87 on average) were 58% off, and 86% had the right sign. So rev-vdW-DF2 missed our pass mark (0.2 eV and 25%, with differences under 50% off and 85% right in sign). RPBE met it. Trends between faces are barely tested. No measured case had a halogen, a precursor or a large ligand, or was on Mo or a silicide.", "A random 162 steps were searched again on PET-MAD alone, about three times as hard and from another seed. In rev-vdW-DF2 its top was over 0.1 eV lower (about 14% of a typical barrier) in 24, and that much higher in 11. Only 10 of the lower ones were converged saddles that lead to the products, and those were at most 0.5 eV lower.", "As a test of the program alone, VASP made r²SCAN+rVV10 single points on the same structures for 1099 steps of smaller fragments without spin. Its barriers differed from our DFT code's by a mean 0.004 eV (0.6% of their mean size), and by at most 0.03."], "outcome": "The top is a saddle that was converged on DFT's forces, with a negative curvature along its mode. DFT relaxations from its two sides gave the structures before and after it. Those could stop at 0.05 eV/Å, so either may be a shelf and no true minimum.", "top_above_the_reactants_eV": {"rev-vdW-DF2": 0.03, "r²SCAN+rVV10": 0.05, "optB88-vdW": 0.02, "RPBE": 0.03, "range": "0.03 eV, of values near zero (0.03 eV without RPBE)"}, "reaction_energy_eV": {"rev-vdW-DF2": -0.54, "r²SCAN+rVV10": -0.64, "optB88-vdW": -0.54, "RPBE": -0.7, "range": "0.16 eV, 26% of their mean size (0.10 eV without RPBE)", "signs": "agree"}, "rates": {"about": "By transition-state theory, at kT/h over the highest in free energy of the top and the two sides, with no tunnelling, diffusion or count of equivalent paths. Where two fragments meet, a constant is per site, and is to be multiplied by both coverages. The adsorbate's atoms vibrate harmonically on a rigid slab, with imaginary modes and those under 50 cm⁻¹ raised to that, which understates the entropy of what is loosely bound.", "°C": [200, 300, 400], "forward": {"rev-vdW-DF2_zero_point_change_to_the_top_eV": -0.01, "rev-vdW-DF2_prefactor_over_the_top_at_300_°C_per_s": "2.0e+12", "log10_rate_constant_per_s": {"rev-vdW-DF2": [12.0, 12.1, 12.1], "r²SCAN+rVV10": [11.9, 12.0, 12.0], "optB88-vdW": [12.1, 12.2, 12.2], "RPBE": [12.0, 12.1, 12.1], "range": [0.2, 0.2, 0.2], "range_without_RPBE": [0.2, 0.2, 0.2]}}, "backward": {"rev-vdW-DF2_zero_point_change_to_the_top_eV": 0.0, "rev-vdW-DF2_prefactor_over_the_top_at_300_°C_per_s": "6.9e+11", "log10_rate_constant_per_s": {"rev-vdW-DF2": [5.7, 6.8, 7.5], "r²SCAN+rVV10": [4.5, 5.8, 6.7], "optB88-vdW": [5.8, 6.9, 7.6], "RPBE": [3.9, 5.3, 6.3], "range": [1.9, 1.6, 1.3], "range_without_RPBE": [1.3, 1.1, 0.9]}}}, "in_rev-vdW-DF2": {"apart": {"SiI2N(C(CH3)(NCH3))(CH3)*": "N to 1 Si; C to 1 Si; N to 1 Ni; Si to 2 Ni; I to 1 Si", "SiIN(C(CH3)(NCH3))(CH3)*": "N to 1 Si; C to 1 Si; Si to 1 Ni and 2 Si", "I*": "I to 1 Ni and 2 Si"}, "along_the_path": {"before": {"eV_against_the_top_on_the_structures_mesh": -0.03, "parting_Si16–I17_Å": 2.83, "bonded": "N to 1 Si; C to 1 Si; N to 1 Ni; Si to 2 Ni; I to 1 Si"}, "top": {"eV_against_the_top_on_the_structures_mesh": 0.0, "parting_Si16–I17_Å": 3.35, "bonded": "N to 1 Si; C to 1 Si; N to 1 Ni; Si to 2 Ni; I to 1 Si"}, "after": {"eV_against_the_top_on_the_structures_mesh": -0.03, "parting_Si16–I17_Å": 3.92, "bonded": "N to 1 Si; C to 1 Si; N to 1 Ni; Si to 2 Ni and 1 Si; I to 1 Ni and 1 Si"}}, "at_the_top": {"bonds_to_the_slab_Å": {"N5–Si(s)": [1.76], "C6–Si(s)": [1.98], "N11–Ni(s)": [2.18], "Si16–Ni(s)": [2.18, 2.56], "I17–Si(s)": [2.63]}, "own_bonds_Å": {"C1–N5": 1.47, "N5–C6": 1.45, "C6–C7": 1.52, "C6–N11": 1.55, "N11–C12": 1.47, "N11–Si16": 1.79, "Si16–I18": 2.53}, "bader_charge_e": -1.52, "bader_charges_e": {"C1": 0.32, "N5": -1.4, "C6": 0.03, "C7": 0.01, "N11": -1.35, "C12": 0.31, "Si16": 1.28, "I17": -0.4, "I18": -0.44}, "work_function_eV": {"clean": 5.01, "with_it": 4.55}, "d_band_centre_of_the_bonded_atoms_when_clean_eV": -1.77, "largest_move_of_a_slab_atom_Å": 0.18, "wavenumbers_cm-1": "4i 33 35 42 78 94 106 115 159 177 180 197 234 254 261 291 311 320 338 371 402 438 502 619 644 736 867 1008 1023 1048 1070 1085 1102 1125 1149 1193 1355 1384 1400 1415 1423 1428 1438 1440 1456 2910 2921 2931 2969 2994 2997 3001 3003 3026", "structure_Å": "C1 0.00 0.00 2.77; H2 -0.60 0.17 3.67; H3 0.77 -0.76 3.00; H4 0.52 0.94 2.54; N5 -0.83 -0.38 1.61; C6 -1.77 -1.47 1.77; C7 -1.33 -2.48 2.82; H8 -0.31 -2.82 2.61; H9 -1.35 -2.06 3.84; H10 -2.00 -3.36 2.81; N11 -3.18 -0.90 2.06; C12 -3.22 0.16 3.08; H13 -2.90 -0.22 4.06; H14 -4.25 0.54 3.17; H15 -2.57 0.99 2.76; Si16 -4.49 -2.12 1.91; I17 -7.04 0.02 2.32; I18 -5.00 -2.98 4.24; Si(s) -0.30 0.25 0.06; Si(s) -2.24 -2.20 -0.01; Ni(s) -3.86 -0.50 0.02; Ni(s) -4.44 -3.11 -0.02; Si(s) -5.93 0.42 -0.04"}}, "run_times": ["a search for a fragment's poses with the learned potential PET-MAD (98 atoms): 1,334 s on 16 vCPUs (Intel Xeon).", "a search for a step's saddles with the learned potential PET-MAD (98 atoms): 754 s on 16 vCPUs (Intel Xeon).", "rev-vdW-DF2 search for a saddle and its ends in our DFT code, with the learned potential PET-MAD choosing the steps (98 atoms): 726 s on 16 vCPUs (AMD EPYC).", "rev-vdW-DF2 relaxation of a slab in our DFT code (80 atoms): 40 s on 16 vCPUs (Intel Xeon).", "rev-vdW-DF2 single point on a slab in our DFT code, with a search for lower electronic states, 3 runs (80 to 98 atoms): 38 to 545 s each on 16 vCPUs (AMD EPYC, Intel Xeon).", "r²SCAN+rVV10 single point on a slab in our DFT code, with a search for lower electronic states, 2 runs (80 to 98 atoms): 174 to 477 s each on 16 vCPUs (AMD EPYC, Intel Xeon).", "optB88-vdW single point on a slab in our DFT code, with a search for lower electronic states, 2 runs (80 to 98 atoms): 35 to 65 s each on 16 vCPUs (AMD EPYC).", "RPBE single point on a slab in our DFT code, with a search for lower electronic states, 2 runs (80 to 98 atoms): 28 to 40 s each on 16 vCPUs (AMD EPYC).", "searches for saddles and their ends with a learned potential, and not DFT (98 atoms): 30 s on one shared H100.", "rev-vdW-DF2 force constants of an adsorbate by finite differences in our DFT code, 3 runs (98 atoms): 655 to 1,781 s each on 16 vCPUs (AMD EPYC, Intel Xeon)."]}